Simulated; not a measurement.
{"formula": "CaGeS2", "space_group": "P2_1/m", "property": "relaxed structure and formation energy", "method": {"name": "r²SCAN+rVV10", "program": "dft"}, "notes": ["The hull is built from a list of measured and predicted phases of these elements, in the same method. Most of those were relaxed by a learned potential and then loosely by DFT, which in a few left the potential's cell as it was.", "A label such as S1 counts that element's sites, in the structure's order.", "The formation energy is relative to fcc Ca, diamond Ge and orthorhombic S₈.", "Our list of phases has no other structure of this formula, so none was compared.", "The gap in r²SCAN+rVV10 is typically 20 to 30% too narrow, by our tests."], "caution": "Some of these results are doubtful; see the notes after them.", "structure": {"cell": {"a": 4.049, "b": 3.877, "c": 11.181, "beta": 89.63}, "sites": [["Ca", "2e", 0.2482, 0.25, 0.372], ["Ge", "2e", 0.2186, 0.25, 0.8754], ["S", "2e", 0.1681, 0.25, 0.1236], ["S", "2e", 0.2499, 0.25, 0.6283]], "relaxed_in": "r²SCAN+rVV10", "before_relaxation": {"source": "a calculated one from the Open Quantum Materials Database", "space_group": "P2_1/m", "cell": {"a": 4.09, "b": 3.904, "c": 11.647, "beta": 97.15}, "sites": [["Ca", "2e", 0.1924, 0.25, 0.3733], ["Ge", "2e", 0.337, 0.25, 0.854], ["S", "2e", 0.0378, 0.25, 0.1399], ["S", "2e", 0.3049, 0.25, 0.6264]]}}, "values": {"formation_energy_eV_per_atom": -1.314, "energy_above_hull_meV_per_atom": 97, "cohesive_energy_eV_per_atom": 4.42, "band_gap_eV": 1.18, "gap_is_direct": false, "least_direct_gap_eV": 1.2, "density_g_per_cm3": 3.35, "volume_Å3_per_atom": 21.94, "magnetic_order": "none", "dimensions_of_bonding": 3, "is_polar": false, "nearest_neighbours_Å": {"Ge–S": 2.49, "Ca–S": 2.8}, "neighbours": {"Ca": "6 S (3 at 2.80, 2 at 2.81 and 1 at 2.87 Å) [CaS₆ octahedron, angles 85 to 95°]", "Ge": "4 S (2 at 2.49, 1 at 2.77 and 1 at 2.78 Å) [GeS₄, with angles of 87, 92, 102 and 178°; 2 more S at 3.15 Å]", "S1": "3 Ge (2 at 2.49 and 1 at 2.78 Å) and 1 Ca at 2.80 Å", "S2": "1 Ge at 2.77 Å and 5 Ca (2 at 2.80, 2 at 2.81 and 1 at 2.87 Å)"}, "shortest_distances_of_other_pairs_Å": {"Ge–Ge": 3.82, "Ca–Ca": 3.88, "Ca–Ge": 3.88}, "lowest_mixture_of_other_formulas": [{"formula": "Ca2GeS4", "space_group": "Pnma", "share_of_atoms": 0.875, "formation_energy_eV_per_atom": -1.613, "structure_is_from": "the Materials Project"}, {"formula": "Ge", "share_of_atoms": 0.125}], "energy_above_that_mixture_meV_per_atom": 97}, "notes_on_the_results": {"notes": ["DFT reaches this structure both by itself and after a learned potential has taken the relaxation's first steps. No distortion of lower symmetry was looked for, except any that an order of spins or orbitals brings, so the crystal may be unstable against one.", "The crystal's relaxation moved far from the starting structure.", "Through its 6 S, Ca shares edges with 8 Ca and 2 Ge, and corners with 4 Ca (Ca–S–Ca 180°) and 4 Ge. Through its 4 S, Ge shares edges with 2 Ca and 2 Ge, and corners with 4 Ca and 2 Ge (Ge–S–Ge 102°).", "The crystal's strongest bonds, judged by their lengths, formed layers before its relaxation, and now form a three-dimensional network. A bond that joins them, Ge–S, has shortened from 3.69 to 2.78 Å.", "No moments survive from a start with parallel spins.", "The band gap is indirect, from a point near k = (0.45, 0, −0.37) to a point near k = (0.5, 0.07, 0). At their nearest, the two edges' k-points lie 0.25 Å⁻¹ apart. The least direct gap lies at a point near k = (0.44, 0, −0.18). Here k is in the reciprocal axes of the conventional cell."], "on_the_method": {"known_error": "On compounds with a large volume per atom in our tests, it missed measured formation enthalpies by 0.06 eV per atom and volumes by 1.7% on average. Its competing phases and elements may have used any of our builds. Put on one zero, their energies agreed within 0.13 meV per atom in nine of ten, but about one magnetic run in fifty ended in another state."}}, "run_times": {"relaxation_and_ground_state": ["The learned potential PET-MAD, first guess at the structure, which DFT may not use (8 atoms): 16 s on 4 vCPUs (AMD EPYC).", "r²SCAN+rVV10 single point, 2 runs (8 atoms, 50 k-points, spin-polarised): 9 to 10 s each on 4 vCPUs (AMD EPYC).", "r²SCAN+rVV10 relaxation, 3 runs (8 atoms): from 9 s (32 k-points, 4 steps) to 18 s (50 k-points, 9 steps) on 4 vCPUs, summing to 41 s.", "r²SCAN+rVV10 relaxation (8 atoms, 224 k-points, 6 steps): 16 s on 16 vCPUs (AMD EPYC).", "r²SCAN+rVV10 single point with band energies (8 atoms, 50 k-points, bands at 108 k-points): 8 s on 16 vCPUs (AMD EPYC).", "r²SCAN+rVV10 single point with band energies, 5 runs (8 atoms, 50 k-points): from 7 s (bands at 15 k-points) to 13 s (bands at 94 k-points) on 4 vCPUs, summing to 44 s.", "Together these used 14 vCPU-minutes."]}}